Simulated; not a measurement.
{"formula": "Tb3ONSe2", "space_group": "C2/m", "property": "dielectric response", "method": {"name": "r²SCAN perturbation theory, at 0 K", "program": "our DFT code", "known_error": "In our tests against measurements, in r²SCAN, electronic permittivities of main-group and closed-shell compounds were typically 4% too high (65 crystals), and static ones under 20 were 4% off (85, mostly measured at room temperature); in oxides with 4f in the core, three electronic ones were within 7% and four static ones under 30 were 1 to 22% off."}, "notes": ["The indices and the reflectance, at normal incidence, hold well below the gap and above the vibrations, and the polarisability is by Clausius and Mossotti's relation. A single permittivity is a mean over directions, and the single index and the reflectance follow from the mean electronic permittivity. The principal indices are listed lowest first, and the birefringence is their spread.", "Tensors have x along a and y in the plane of a and b, and a Born tensor is that of the atom at its site's listed position, with a row for each direction of the field. An element's sites are numbered in the structure's order.", "The listed frequencies are harmonic, at Γ and transverse, with each degenerate set given once. Stability away from Γ wasn't calculated.", "The remaining notes are on the crystal's structure and ground state.", "Tb is calculated as trivalent, with its 4f electrons held in the core, so their moment and levels are left out. Its PAW file is pslibrary's, regenerated with an added f projector that was set by agreement with VASP.", "Tb's filled 4f level can really lie above the anions' bands, and narrow the gap greatly.", "The gap in r²SCAN is usually too narrow, unless a real 4f level lies inside it."], "caution": "Some of these results are doubtful; see the notes after them.", "structure": {"cell": {"a": 15.548, "b": 3.914, "c": 9.753, "beta": 98.17}, "sites": [["Tb", "4i", 0.0476, 0, 0.2586], ["Tb", "4i", 0.1943, 0, 0.675], ["Tb", "4i", 0.3926, 0, 0.0555], ["O", "4i", 0.4627, 0, 0.8623], ["N", "4i", 0.0952, 0, 0.811], ["Se", "4i", 0.2141, 0, 0.1497], ["Se", "4i", 0.3702, 0, 0.5289]], "relaxed_in": "r²SCAN", "starting_structure": "a calculated one from the Materials Project"}, "values": {"static_permittivity": 15.0, "electronic_permittivity": 6.06, "ionic_permittivity": 8.98, "refractive_index": 2.46, "principal_refractive_indices": [2.41, 2.469, 2.506], "birefringence": 0.095, "reflectance_below_the_gap": 0.178, "electronic_polarisability_Å3_per_formula_unit": 22.0, "static_permittivity_tensor": [[16.3, 0, -0.9], [0, 15.6, 0], [-0.9, 0, 13.2]], "electronic_permittivity_tensor": [[5.95, 0, 0.14], [0, 6.28, 0], [0.14, 0, 5.96]], "born_charges_e": [{"site": "Tb1", "mean": 3.99, "tensor": [[4.87, 0, 0.74], [0, 4.13, 0], [0.66, 0, 2.97]]}, {"site": "Tb2", "mean": 3.55, "tensor": [[3.05, 0, -0.38], [0, 3.7, 0], [-0.38, 0, 3.9]]}, {"site": "Tb3", "mean": 3.73, "tensor": [[3.69, 0, 0.04], [0, 3.74, 0], [0.1, 0, 3.77]]}, {"site": "O", "mean": -2.89, "tensor": [[-3.05, 0, 0.06], [0, -2.96, 0], [0.1, 0, -2.66]]}, {"site": "N", "mean": -3.58, "tensor": [[-4.35, 0, 0.24], [0, -3.31, 0], [0.32, 0, -3.09]]}, {"site": "Se1", "mean": -2.33, "tensor": [[-2.38, 0, -0.27], [0, -2.38, 0], [-0.49, 0, -2.23]]}, {"site": "Se2", "mean": -2.47, "tensor": [[-1.82, 0, -0.43], [0, -2.92, 0], [-0.31, 0, -2.67]]}], "infrared_active_frequencies_cm-1": [59, 84, 105, 117, 124, 139, 145, 150, 152, 172, 182, 205, 361, 374, 429, 431, 475, 616], "permittivity_that_each_adds": [1.73, 0.29, 0.13, 0.0, 0.39, 0.13, 0.24, 1.35, 0.29, 0.3, 1.18, 0.17, 1.18, 0.07, 0.71, 0.05, 0.52, 0.26], "other_optical_frequencies_cm-1": [60, 70, 74, 80, 85, 104, 113, 123, 143, 156, 159, 171, 177, 183, 193, 329, 395, 426, 435, 523, 612], "highest_polar_longitudinal_frequency_cm-1": 672}, "ground_state": {"method": "r²SCAN", "program": "our DFT code", "energy_above_hull_meV_per_atom": 2, "magnetic_order_without_4f_moments": "none"}, "notes_on_the_results": {"notes": ["The k-mesh may be coarse for the vibrations. It wasn't refined further, since a small error in their forces would change the static permittivity by under 4%.", "Of the 8.98 that the ions add to the mean permittivity, 1.73 comes from the vibration at 59 cm⁻¹ (kinetic energy 87% Se and 12% Tb), 1.35 from that at 150 cm⁻¹ (66% Se and 34% Tb) and 1.18 from that at 361 cm⁻¹ (61% O and 32% N). The polar vibrations' mean frequency, weighted by what each adds and taken over inverse squares, is 111 cm⁻¹.", "The lowest optical vibration's kinetic energy is 87% Se and 12% Tb, and the highest one's 89% N.", "The structure's symmetry forbids piezoelectricity."]}, "run_times": {"this_property": ["Our DFT code, r²SCAN DFPT Γ-point phonons, permittivity and Born charges with their ground state (14 atoms, 60 k-points, 768-point k-mesh for the field's response in a reduced basis): 24 min on 16 vCPUs (AMD EPYC)."]}}